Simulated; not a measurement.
{"formula": "Y2FeRhGa4", "space_group": "Amm2", "property": "magnetic moments under pressure", "method": {"name": "r²SCAN, from cells of slightly less and more volume with the shape and atoms relaxed, at 0 K", "program": "dft", "known_error": "In our tests of r²SCAN on three strongly magnetic metals, the net moment's fall with pressure was within 12% of the measured one in two of them, but three times too small in YFe₂, and in 29 crystals whose d ln m/d ln V was 1 or more, another meta-GGA found no magnetic order in half, and typically differed by a factor of two in the rest."}, "notes": ["The remaining notes are on the crystal's structure and ground state.", "r²SCAN puts the magnetic metals Cr, Fe and Co too low in energy beside many of their compounds, so one that has been made can seem unstable, most of all where that element is among its competing phases.", "r²SCAN can give a metal moments that are too large, or that the real one lacks, and can choose the wrong order."], "caution": "The crystal's structure or ground state is in some doubt; see the notes after the results.", "structure": {"cell": {"a": 6.491, "b": 4.318, "c": 10.246}, "sites": [["Y", "2a", 0, 0, 0], ["Y", "2b", 0.5, 0, 0.1616], ["Fe", "2a", 0, 0, 0.2889], ["Rh", "2b", 0.5, 0, 0.8767], ["Ga", "4c", 0.1926, 0, 0.7124], ["Ga", "4c", 0.3038, 0, 0.4474]], "relaxed_in": "r²SCAN", "starting_structure": "a calculated one from the Open Quantum Materials Database"}, "values": {"log_moment_slope_with_log_volume": 0.63, "hydrostatic_bulk_modulus_GPa": 100}, "ground_state": {"method": "r²SCAN", "program": "dft", "energy_above_hull_meV_per_atom": 91, "magnetic_order": "antiferromagnetic"}, "notes_on_the_results": {"notes": ["With 2% less and more volume (steps of 0.02 in ln V), and the shape and atoms relaxed, in the same magnetic order, the pressure changes by +2.10 and −1.91 GPa, which is a bulk modulus of 100 GPa. Each 1% of volume changes a by 0.36%, b by 0.21% and c by 0.43%.", "The integral of the spin density's size, which is 0.44 μB per atom, changes by −1.30% when squeezed and by +1.21% when stretched, so d ln m/d ln V is 0.63.", "The remaining notes are on the crystal's structure and ground state.", "Against the structure on which the magnetic orders were first compared, the lowest one's relaxation strains the crystal by up to 1.8%."]}, "run_times": {"this_property": ["r²SCAN relaxation in a fixed cell, 9 runs (16 atoms, 320 k-points, spin-polarised): from 47 s (2 steps) to 4.5 min (4 steps) on 16 vCPUs, summing to 28 min."]}}